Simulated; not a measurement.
{"formula": "Mg3BN3", "space_group": "P6_3/mmc", "property": "point defect", "of": {"defect": "interstitial Mg"}, "method": {"name": "HSE06 supercell at one k-point, with the atoms held where r²SCAN left them after a search in PBEsol, and corrected for its size", "program": "VASP 6.6.1, with our DFT code for the band gap and the permittivities, and pydefect 0.10.1 for the correction", "known_error": "This sort of defect wasn't checked systematically, but donors' levels deeper than 0.1 eV were 0.3 eV from measured ones on average, and anion vacancies' 0.5 eV."}, "notes": ["Charges from +2 to 0 were calculated, in a supercell of 126 atoms whose images lie 10.6 Å apart. There, at one mean-value k-point, away from Γ, VASP relaxed seven defect structures with PBEsol, and then, with r²SCAN, the best at each charge that the defect held. A relaxation stops, often at its first step in the second functional, once it is predicted to gain under 4 meV more in the first or 8 meV in the second, and that gain is counted. One that runs out of steps may have up to 50 meV left. The size correction (after Kumagai and Oba) uses a static permittivity of 6.3 to 13.6 by axis.", "Only its likeliest places were calculated, so a lower one may have been missed.", "The remaining notes are on the crystal's structure and ground state.", "The gap in r²SCAN is typically 20 to 30% too narrow, by our tests."], "caution": "Some of these results are doubtful; see the notes after them.", "structure": {"cell": {"a": 3.535, "c": 16.006}, "sites": [["Mg", "2b", 0, 0, 0.25], ["Mg", "4f", "1/3", "2/3", 0.1227], ["B", "2a", 0, 0, 0], ["N", "2c", "1/3", "2/3", 0.25], ["N", "4e", 0, 0, 0.0837]], "relaxed_in": "r²SCAN", "starting_structure": "a measured one from the Crystallography Open Database"}, "values": {"stable_charges": null, "transition_levels": null}, "ground_state": {"method": "r²SCAN", "program": "our DFT code", "energy_above_hull_meV_per_atom": 16, "magnetic_order": "none"}, "notes_on_the_results": {"notes": ["VASP then ran HSE06 on three of the defect's structures and on the perfect cell, with the atoms held. Those are the states that were stable in r²SCAN or might become so, and the hybrid hasn't tested any other charge. The valence-band top is the perfect cell's highest level, moved by r²SCAN's step from its k-point to the true top, and the gap of 2.5 eV is HSE06's by our DFT code.", "Its levels in HSE06 aren't settled, since not every run finished soundly.", "Counting from the valence-band top, the study from r²SCAN's energies, in the same gap, has (+2/+1) not settled; (+1/0) not settled. Not all of that study's levels are settled.", "These further numbers aren't settled. By HSE06's own states, at +2 and 0, the charge is +2 throughout the gap.", "The remaining notes are on the crystal's structure and ground state.", "Only estimates put some other structures of this formula higher, so one may still be lower. They rest partly on a stored DFT result in our DFT code's r²SCAN+rVV10, shifted by a fit to the scale of our DFT code's r²SCAN, and partly on a structure that a learned potential relaxed, and DFT didn't."]}, "run_times": {"this_property": ["Our DFT code, r²SCAN single point (14 atoms, 98 k-points): 6 s on 4 vCPUs (AMD EPYC).", "Our DFT code, HSE06 single point (14 atoms, 98 k-points): 17 s on 16 vCPUs (AMD EPYC).", "Our DFT code, r²SCAN single point with band energies (14 atoms, 128 k-points, bands at 4 k-points): 8 s on 4 vCPUs (AMD EPYC).", "Our DFT code, r²SCAN DFPT Γ-point phonons, permittivity and Born charges with their ground state (14 atoms, 128 k-points, further k-points of its own for the field's response): 18 s on 16 vCPUs (AMD EPYC).", "pydefect, finite-size charge corrections, 8 runs: 2 to 4 s each on 4 vCPUs (AMD EPYC), summing to 27 s.", "Its runs, timed or not, include those on the perfect crystal, and the semilocal search for the defect's structures."]}}